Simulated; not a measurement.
{"subject": "A step of wet etching: the Si–Si bond of Si(NH₂)₃–SiH₃, attacked in water by H₂O₂, as an oxidant, with 3 further water molecules", "context": "The cluster is a free molecule that stands for one site of silicon-rich nitride, with no lattice to hold it. The etchant is met in peroxide baths. Clusters and etchants are crossed systematically, so this needn't be a workable etch, and one step's rate isn't a film's etch rate.", "cluster_smiles": "N[Si:1](N)(N)[SiH3:2]", "etchant_smiles": "[OH:3][OH:4]", "numbered_atoms": "1 is the centre, 2 leaves it, and 3 or an atom like it attacks, and parts from 4. Protons on N, O, S and halogens are free to move, so the names are of the starting forms.", "total_charge": 0, "method": {"search": "A learned potential (OrbMol-v2), with a correction for the solvent that we fitted to DFT, searched at random for the complexes, intermediates and saddles, with protons passing directly or by way of the other molecules. It kept only paths on which the named etchant breaks the named bond, though a water may bind the centre too, and which leave the cluster's other bonds whole. So an attack by another of the molecules, on another bond or on a capping group may be faster. Most of that search ran on a quicker network that we taught to copy the potential, which then refined the lowest. All structures are closed shells, so no path by way of radicals, or of the solid's own electrons and holes, was searched.", "structures_and_vibrations": "B3LYP-D4 in PySCF, in a C-PCM continuum of water with SMD's radii (but at least 2 Å for metals), then converged the lowest candidates, followed each saddle downhill to both its ends by relaxations in short steps, and gave the vibrations, by differences of its forces. Its basis is def2-SVP on H to F, and def2-TZVP on heavier atoms without the main groups' f functions, with diffuse functions on N, chalcogens and halogens. Every structure, vibration and energy here is from DFT or beyond. ", "energies": "Final energies are single points by PySCF, in the def2-TZVPD basis with density fitting, in SMD's continuum of water at 25 °C, with SMD18's radii for Br and I and at least 2 Å for each metal. Elements past Kr have def2's scalar-relativistic core potentials, and there is no other relativity, no spin–orbit coupling and no counterpoise correction. The second continuum is C-PCM, with 1.2 times the van der Waals radii (1.32 Å for H, and at least 2.4 Å for metals) and no surface tensions. The values in a vacuum are on the same structures. There most ions with two or more negative charges don't bind their last electrons, which only the basis holds in. CCSD(T) is a composite estimate of its basis limit in a vacuum, with ωB97M-V's solvation energy added: Hartree–Fock in quadruple zeta, MP2's correlation extrapolated from triple and quadruple zeta (both by PySCF), and Psi4's DLPNO-CCSD(T) less its local MP2 in triple zeta, with its normal cut-offs, but for a tight one on pairs and looser ones on triples. The bases are jun-cc-pV(n+d)Z for H, B to F and Al to Cl, cc-pwCVnZ for the d block, and aug-cc-pwCVnZ less its highest diffuse shell for the heavier p block, with core potentials from Cu on. The d block's outer cores and the heavier p block's d shells are correlated, and other cores are frozen. On 14 small reactions of ours, the local approximation was 0.014 eV (0.6% of their mean size) from canonical CCSD(T) on average, and at most 0.04 eV (3%), and bound every complex a little too weakly.", "charges_and_bond_orders": "Charges, Wiberg's bond orders (both in intrinsic atomic orbitals) and frontier levels are ωB97M-V's in SMD. Atoms are numbered by their lines in that point's own structure, and angles are in degrees.", "free_energies": "A free energy adds to each method's energy the zero-point and thermal terms of a rigid rotor and harmonic oscillator, with Grimme's free-rotor entropy for soft modes, at 1 mol/L. Each state is the lowest arrangement that was found for it, with no symmetry number or entropy of conformers, so values are for one bond. Changes of conformer and of hydrogen bonds, the moves of protons away from an intermediate's centre or within the reactants' and products' complexes, and a metal's uptake of water are all taken to be fast.", "barriers_and_rates": "The barrier is the largest rise in free energy along the path, from the separate reactants, their complex, or any intermediate that is reached before that rise's top. B3LYP-D4, with estimated thermal terms, judges which minima off the path are so reached. But where such a minimum seemed deep enough to raise the barrier, and its way in lay within about 30 kJ/mol of that top, ωB97M-V at 25 °C settles it for all methods. Every method's barrier is along the path that is lowest by ωB97M-V, which needn't be its own lowest. Rates are Eyring's, with no tunnelling or recrossing. The continuum is that of pure water at 25 °C at every temperature, which is a rough stand-in for a hot or concentrated bath, and its own entropy is counted in the energy. Bringing molecules together costs a gas's entropy here, so a barrier from the separate reactants probably grows too fast with temperature, by roughly 15 kJ/mol in 100 K, and these rates give no reliable activation energy."}, "known_errors": "These calculations missed their check against measurements, in every method. On 31 measured rates of molecules in water, ωB97M-V's barriers are 13 kJ/mol (17%) off on average, which is over a hundredfold in rate. It orders 49 of 53 clearly different pairs of molecules' rates rightly, but its differences are about as far off as the measured ones are large. Against 19 etch rates of Si, Ge and their compounds, each taken as one site's barrier, it's 27 kJ/mol (30%) off, and orders only 16 of 21 clear pairs rightly, so it doesn't predict selectivities. Its 22 activation energies are 30 kJ/mol (51%) too low on average. No molecule tested an oxidation, fluoride's attack on Si, or any bond of Si or Ge but Si–O, and nothing tested HfO₂, ZrO₂, a low-k film or any III–V compound but AlN. For Si–Si and Si–H bonds, ωB97M-V's barriers are 4 kJ/mol (5%) off on average against five etch rates of silicon, in baths with no oxidant. In our oxidations by peroxides, ωB97M-V is on average 14 kJ/mol (about 12% of the barrier) above CCSD(T) at 100 highest saddles whose O–O is over 1.7 Å, by up to 49, but on average level with it at 292 shorter ones. So a barrier with a long O–O is probably too high, and its choice between two mechanisms with unlike O–O lengths is unreliable. The products' complex is the lowest oxidised form that was found, which may lie further steps beyond the last saddle. In our own tests, three new searches in place of the one, with an earlier and less thorough way of following them up, moved 102 barriers by 4 kJ/mol (6%) on average, 13 of them by over 10, and by at most 26. Converging and vibrating the structures again in a triple-zeta basis on every atom moved 21 smaller cases' barriers by 1.2 kJ/mol (1.4%) on average, and by at most 4. The forces leave out the grid's response. Adding it, on a finer grid, moved 34 structures' free energies by 0.3 kJ/mol on average (0.4% of a typical barrier), and by at most 3.", "separate_reactants": {"about": "The zero of every level is the cluster alone at 1 mol/L, and the etchant together with its waters at 1 mol/L, each in the continuum.", "cluster": {"centre": "Si2", "centre's_charge": 1.4, "centre's_neighbours": [{"atoms": "Si2–Si5", "group": "SiH₃, which leaves", "length_ang": 2.356, "bond_order": 0.89, "charge": 0.28}, {"atoms": "Si2–N1", "group": "NH₂", "length_ang": 1.723, "bond_order": 0.83, "charge": -1.05, "hydrogen_bonds_accepted": 0, "angle_from_the_leaving_atom": 105}, {"atoms": "Si2–N3", "group": "NH₂", "length_ang": 1.723, "bond_order": 0.83, "charge": -1.05, "hydrogen_bonds_accepted": 0, "angle_from_the_leaving_atom": 107}, {"atoms": "Si2–N4", "group": "NH₂", "length_ang": 1.727, "bond_order": 0.79, "charge": -1.05, "hydrogen_bonds_accepted": 0, "angle_from_the_leaving_atom": 116}], "highest_filled_eV": -9.046, "lowest_empty_eV": 1.002, "imaginary_modes_counted_as_real_per_cm": ["25i"]}, "etchant_with_its_waters": {"molecules": "H₂O₂ + 3 H₂O", "highest_filled_eV": -10.452}}, "mechanism": "oxidation in several steps", "lowest_path_found": [{"point": "the reactants' complex", "molecules": "Si₂H₉N₃ + H₂O₂ + 3 H₂O", "free_energy_at_25_C_kJ_per_mol": {"ωB97M-V": 15.0, "PBE0-D3(BJ)": 3.1, "r²SCAN-D4": 3.4, "LC-ωPBE-D3(BJ)": 11.3, "CCSD(T)": 17.6, "ωB97M-V in C-PCM": 20.8}, "energy_without_thermal_terms_by_ωB97M-V_kJ_per_mol": -47.4, "centre": "Si2", "centre's_charge": 1.39, "centre's_neighbours": [{"atoms": "Si2–Si5", "group": "SiH₃, which leaves", "length_ang": 2.353, "bond_order": 0.9, "charge": 0.3}, {"atoms": "Si2–N1", "group": "NH₂", "length_ang": 1.744, "bond_order": 0.78, "charge": -0.99, "hydrogen_bonds_accepted": 1, "angle_from_the_leaving_atom": 113}, {"atoms": "Si2–N3", "group": "NH₂", "length_ang": 1.738, "bond_order": 0.78, "charge": -1.01, "hydrogen_bonds_accepted": 1, "angle_from_the_leaving_atom": 114}, {"atoms": "Si2–N4", "group": "NH₂", "length_ang": 1.732, "bond_order": 0.82, "charge": -1.0, "hydrogen_bonds_accepted": 1, "angle_from_the_leaving_atom": 107}]}, {"point": "saddle 1", "what": "Between the two ends of its descents, Si2–O6 forms.", "unstable_mode_per_cm": "63i", "that_mode_mostly_changes": ["Si2–O6"], "free_energy_at_25_C_kJ_per_mol": {"ωB97M-V": 48.1, "PBE0-D3(BJ)": 46.9, "r²SCAN-D4": 39.0, "LC-ωPBE-D3(BJ)": 48.3, "CCSD(T)": 56.1, "ωB97M-V in C-PCM": 52.6}, "energy_without_thermal_terms_by_ωB97M-V_kJ_per_mol": -16.1, "centre": "Si2", "centre's_charge": 1.35, "centre's_neighbours": [{"atoms": "Si2–Si5", "group": "SiH₃, which leaves", "length_ang": 2.334, "bond_order": 0.92, "charge": 0.34}, {"atoms": "Si2–N1", "group": "NH₂", "length_ang": 1.708, "bond_order": 0.86, "charge": -1.02, "hydrogen_bonds_accepted": 0, "angle_from_the_leaving_atom": 123}, {"atoms": "Si2–N3", "group": "NH₂", "length_ang": 1.731, "bond_order": 0.83, "charge": -1.05, "hydrogen_bonds_accepted": 0, "angle_from_the_leaving_atom": 104}, {"atoms": "Si2–N4", "group": "NH₃", "length_ang": 1.866, "bond_order": 0.54, "charge": -0.78, "hydrogen_bonds_accepted": 0, "angle_from_the_leaving_atom": 112}, {"atoms": "Si2–O6", "group": "O(O)", "length_ang": 2.435, "bond_order": 0.16, "charge": -0.54, "hydrogen_bonds_accepted": 2, "angle_from_the_leaving_atom": 76}]}, {"point": "intermediate 1", "what": "an adduct", "molecules": "Si₂H₁₁N₃O₂ + 3 H₂O", "free_energy_at_25_C_kJ_per_mol": {"ωB97M-V": -9.4, "PBE0-D3(BJ)": -9.5, "r²SCAN-D4": -21.6, "LC-ωPBE-D3(BJ)": -7.3, "CCSD(T)": -5.2, "ωB97M-V in C-PCM": -3.6}, "energy_without_thermal_terms_by_ωB97M-V_kJ_per_mol": -85.9, "centre": "Si2", "centre's_charge": 1.38, "centre's_neighbours": [{"atoms": "Si2–Si5", "group": "SiH₃, which leaves", "length_ang": 2.374, "bond_order": 0.86, "charge": 0.27}, {"atoms": "Si2–N1", "group": "NH₃", "length_ang": 2.074, "bond_order": 0.38, "charge": -0.77, "hydrogen_bonds_accepted": 0, "angle_from_the_leaving_atom": 88}, {"atoms": "Si2–N3", "group": "NH₂", "length_ang": 1.759, "bond_order": 0.74, "charge": -1.0, "hydrogen_bonds_accepted": 1, "angle_from_the_leaving_atom": 117}, {"atoms": "Si2–N4", "group": "NH₂", "length_ang": 1.724, "bond_order": 0.82, "charge": -1.04, "hydrogen_bonds_accepted": 0, "angle_from_the_leaving_atom": 119}, {"atoms": "Si2–O7", "group": "O(O)", "length_ang": 1.79, "bond_order": 0.54, "charge": -0.56, "hydrogen_bonds_accepted": 1, "angle_from_the_leaving_atom": 87}], "imaginary_modes_counted_as_real_per_cm": ["24i"]}, {"point": "saddle 2", "what": "Between the two ends of its descents, Si5–O7 forms, Si2–Si5 breaks and O6–O7 breaks.", "unstable_mode_per_cm": "502i", "that_mode_mostly_changes": ["O6–O7", "Si5–O7"], "free_energy_at_25_C_kJ_per_mol": {"ωB97M-V": 36.8, "PBE0-D3(BJ)": 20.2, "r²SCAN-D4": -14.7, "LC-ωPBE-D3(BJ)": 55.6, "CCSD(T)": 25.5, "ωB97M-V in C-PCM": 40.5}, "energy_without_thermal_terms_by_ωB97M-V_kJ_per_mol": -26.4, "centre": "Si2", "centre's_charge": 1.5, "centre's_neighbours": [{"atoms": "Si2–Si5", "group": "SiH₃(O), which leaves", "length_ang": 2.468, "bond_order": 0.62, "charge": 0.35}, {"atoms": "Si2–N1", "group": "NH₃", "length_ang": 1.959, "bond_order": 0.45, "charge": -0.77, "hydrogen_bonds_accepted": 0, "angle_from_the_leaving_atom": 92}, {"atoms": "Si2–N3", "group": "NH₂", "length_ang": 1.749, "bond_order": 0.74, "charge": -1.0, "hydrogen_bonds_accepted": 1, "angle_from_the_leaving_atom": 118}, {"atoms": "Si2–N4", "group": "NH₂", "length_ang": 1.714, "bond_order": 0.83, "charge": -1.04, "hydrogen_bonds_accepted": 0, "angle_from_the_leaving_atom": 119}, {"atoms": "Si2–O7", "group": "O(O)(Si)", "length_ang": 1.717, "bond_order": 0.63, "charge": -0.6, "hydrogen_bonds_accepted": 0, "angle_from_the_leaving_atom": 65}], "other_changing_bonds": [{"atoms": "Si5–O7", "length_ang": 2.341, "bond_order": 0.24}, {"atoms": "O6–O7", "length_ang": 1.69, "bond_order": 0.71}]}, {"point": "the products' complex", "molecules": "SiH₁₂N₃O₃⁺ + SiH₃O⁻ + H₂O", "free_energy_at_25_C_kJ_per_mol": {"ωB97M-V": -579.4, "PBE0-D3(BJ)": -556.2, "r²SCAN-D4": -583.3, "LC-ωPBE-D3(BJ)": -574.5, "CCSD(T)": -582.7, "ωB97M-V in C-PCM": -571.3}, "energy_without_thermal_terms_by_ωB97M-V_kJ_per_mol": -671.8, "centre": "Si2", "centre's_charge": 1.78, "centre's_neighbours": [{"atoms": "Si2–Si5", "group": "SiH₃(O), which leaves", "length_ang": 5.087, "bond_order": 0, "charge": 1.01}, {"atoms": "Si2–N1", "group": "NH₃", "length_ang": 1.991, "bond_order": 0.42, "charge": -0.76, "hydrogen_bonds_accepted": 0}, {"atoms": "Si2–N3", "group": "NH₃", "length_ang": 1.953, "bond_order": 0.45, "charge": -0.77, "hydrogen_bonds_accepted": 0}, {"atoms": "Si2–N4", "group": "NH₃", "length_ang": 1.945, "bond_order": 0.47, "charge": -0.77, "hydrogen_bonds_accepted": 0}, {"atoms": "Si2–O6", "group": "OH", "length_ang": 1.753, "bond_order": 0.58, "charge": -0.91, "hydrogen_bonds_accepted": 1}, {"atoms": "Si2–O7", "group": "OH", "length_ang": 1.733, "bond_order": 0.62, "charge": -0.95, "hydrogen_bonds_accepted": 0}, {"atoms": "Si2–O8", "group": "OH", "length_ang": 1.735, "bond_order": 0.6, "charge": -0.96, "hydrogen_bonds_accepted": 0}], "imaginary_modes_counted_as_real_per_cm": ["10i"]}], "barrier": {"at_25_C_kJ_per_mol": {"ωB97M-V": 48.1, "PBE0-D3(BJ)": 46.9, "r²SCAN-D4": 39.0, "LC-ωPBE-D3(BJ)": 63.0, "CCSD(T)": 56.1, "ωB97M-V in C-PCM": 52.6}, "range_over_the_methods_kJ_per_mol": 24.0, "that_range_as_percent_of_ωB97M-V's_barrier": 50, "by_ωB97M-V_it_runs": "from the separate reactants to saddle 1", "its_parts_by_ωB97M-V_kJ_per_mol": {"energy_in_a_vacuum": -33.0, "the_continuum": 16.9, "zero_point_energy": 10.3, "thermal_enthalpy": -1.8, "minus_T_times_entropy": 55.8}, "the_same_rise_by_the_structures'_B3LYP-D4_kJ_per_mol": 48.4}, "rates": [{"celsius": 25, "barrier_by_ωB97M-V_kJ_per_mol": 48.1, "log10_of_the_rate_per_second_with_1_mol_per_L_of_etchant": {"ωB97M-V": 4.4, "PBE0-D3(BJ)": 4.6, "r²SCAN-D4": 6.0, "LC-ωPBE-D3(BJ)": 1.8, "CCSD(T)": 3.0, "ωB97M-V in C-PCM": 3.6}, "log10_of_the_dilute_rate_constant_from_the_separate_reactants_by_ωB97M-V_L_per_mol_s": 4.4}, {"celsius": 80, "barrier_by_ωB97M-V_kJ_per_mol": 58.8, "log10_of_the_rate_per_second_with_1_mol_per_L_of_etchant": {"ωB97M-V": 4.2, "PBE0-D3(BJ)": 4.3, "r²SCAN-D4": 5.5, "LC-ωPBE-D3(BJ)": 3.1, "CCSD(T)": 3.0, "ωB97M-V in C-PCM": 3.5}}], "other_minima": [{"point": "intermediate 2", "what": "an adduct", "molecules": "Si₂H₁₁N₃O₂ + 3 H₂O", "free_energy_at_25_C_kJ_per_mol": {"ωB97M-V": 2.6, "PBE0-D3(BJ)": -2.3, "r²SCAN-D4": -13.8, "LC-ωPBE-D3(BJ)": -2.1, "CCSD(T)": 8.0, "ωB97M-V in C-PCM": 10.0}, "energy_without_thermal_terms_by_ωB97M-V_kJ_per_mol": -68.7, "centre": "Si2", "centre's_charge": 1.39, "centre's_neighbours": [{"atoms": "Si2–Si5", "group": "SiH₃, which leaves", "length_ang": 2.362, "bond_order": 0.88, "charge": 0.27}, {"atoms": "Si2–N1", "group": "NH₃", "length_ang": 1.982, "bond_order": 0.45, "charge": -0.77, "hydrogen_bonds_accepted": 0, "angle_from_the_leaving_atom": 93}, {"atoms": "Si2–N3", "group": "NH₃", "length_ang": 1.986, "bond_order": 0.45, "charge": -0.77, "hydrogen_bonds_accepted": 0, "angle_from_the_leaving_atom": 93}, {"atoms": "Si2–N4", "group": "NH₂", "length_ang": 1.717, "bond_order": 0.84, "charge": -1.03, "hydrogen_bonds_accepted": 0, "angle_from_the_leaving_atom": 121}, {"atoms": "Si2–O7", "group": "O(O)", "length_ang": 1.697, "bond_order": 0.68, "charge": -0.62, "hydrogen_bonds_accepted": 0, "angle_from_the_leaving_atom": 116}]}], "ways_into_side_wells": [{"from": "intermediate 1", "to": "intermediate 2", "point": "saddle 3", "what": "Between the two ends of its descents, H24 moves from O9 to N4.", "unstable_mode_per_cm": "349i", "that_mode_mostly_changes": ["O9–H24", "N4–H24"], "free_energy_at_25_C_kJ_per_mol": {"ωB97M-V": 32.1, "PBE0-D3(BJ)": 21.8, "r²SCAN-D4": 8.1, "LC-ωPBE-D3(BJ)": 25.9, "CCSD(T)": 38.8, "ωB97M-V in C-PCM": 43.5}, "energy_without_thermal_terms_by_ωB97M-V_kJ_per_mol": -37.9, "centre": "Si2", "centre's_charge": 1.36, "centre's_neighbours": [{"atoms": "Si2–Si5", "group": "SiH₃, which leaves", "length_ang": 2.365, "bond_order": 0.89, "charge": 0.32}, {"atoms": "Si2–N1", "group": "NH₃", "length_ang": 2.075, "bond_order": 0.39, "charge": -0.78, "hydrogen_bonds_accepted": 0, "angle_from_the_leaving_atom": 88}, {"atoms": "Si2–N3", "group": "NH₂", "length_ang": 1.724, "bond_order": 0.83, "charge": -1.0, "hydrogen_bonds_accepted": 1, "angle_from_the_leaving_atom": 128}, {"atoms": "Si2–N4", "group": "NH₃", "length_ang": 1.841, "bond_order": 0.61, "charge": -0.83, "hydrogen_bonds_accepted": 0, "angle_from_the_leaving_atom": 115}, {"atoms": "Si2–O6", "group": "O(O)", "length_ang": 1.766, "bond_order": 0.57, "charge": -0.56, "hydrogen_bonds_accepted": 1, "angle_from_the_leaving_atom": 87}], "other_changing_bonds": [{"atoms": "N4–H24", "length_ang": 1.17, "bond_order": 0.56}, {"atoms": "O9–H24", "length_ang": 1.378, "bond_order": 0.3}]}], "net_reaction": {"about": "That bond's reaction with the neutral reagent, between separate molecules in the continuum with no explicit water, each at 1 mol/L but for water, which is pure. The path's own products may differ from these, as by taking up water. Against eight measured equilibria, ωB97M-V's net reactions are 28 kJ/mol (109%) too favourable for the four in which HF replaces a borate's OH, and 6 (47%) off on average for the rest.", "smiles": "N[Si](N)(N)[SiH3] + OO >> N[Si](N)(N)O[SiH3] + O", "free_energy_at_25_C_kJ_per_mol": {"ωB97M-V": -547.3, "PBE0-D3(BJ)": -519.9, "r²SCAN-D4": -536.2, "LC-ωPBE-D3(BJ)": -535.6, "CCSD(T)": -556.2, "ωB97M-V in C-PCM": -548.9}, "energy_without_thermal_terms_by_ωB97M-V_kJ_per_mol": -570.3}, "other_saddles_or_held_points": {"about": "These are the structures' own B3LYP-D4 energies, with no thermal terms, above the reactants' complex. None is on the paths above.", "list": [{"between": ["the products' complex", "an adduct"], "is_a_saddle": true, "energy_kJ_per_mol": -5.3, "changing_bonds_ang": ["Si–Si 2.49", "Si–O 2.48", "O–O 1.62"]}, {"between": ["an adduct", "an adduct"], "is_a_saddle": true, "energy_kJ_per_mol": -5.0, "changing_bonds_ang": ["N–H 1.31", "O–H 1.20"]}, {"between": ["an adduct", "an adduct"], "is_a_saddle": true, "energy_kJ_per_mol": 14.5, "changing_bonds_ang": ["N–H 1.25", "O–H 1.26", "O–H 1.69"]}, {"between": ["an adduct", "an adduct"], "is_a_saddle": true, "energy_kJ_per_mol": 21.8, "changing_bonds_ang": ["Si–O 2.42"]}, {"between": ["intermediate 2", "an adduct"], "is_a_saddle": true, "energy_kJ_per_mol": 42.4, "changing_bonds_ang": ["Si–O 2.26", "O–H 1.37", "O–H 1.09"]}, {"between": ["the products' complex", "intermediate 2"], "is_a_saddle": true, "energy_kJ_per_mol": 43.9, "changing_bonds_ang": ["Si–Si 2.48", "N–H 1.12", "Si–O 2.26", "O–O 1.73", "O–H 1.48"]}, {"between": ["the reactants' complex", "an adduct"], "is_a_saddle": true, "energy_kJ_per_mol": 65.2, "changing_bonds_ang": ["Si–O 2.14", "O–H 1.25", "O–H 1.18"]}]}, "starts_in_the_search": 8735, "series": ["Si–SiH₃, with H or NH₂ on the centre, in which what changes is the number of NH₂ groups on the centre", "Si(NH₂)₃–SiH₃ with each etchant"], "structures_ang": {"the separate cluster": ["N -1.488 -0.746 0.813", "Si -0.305 0.210 0.003", "N 0.025 1.766 0.665", "N -0.851 0.567 -1.597", "Si 1.698 -1.021 0.151", "H -2.474 -0.488 0.800", "H -1.377 -1.754 0.900", "H -0.626 2.532 0.494", "H 0.435 1.847 1.593", "H -1.258 -0.184 -2.152", "H -0.305 1.189 -2.191", "H 2.717 -0.473 -0.790", "H 1.503 -2.456 -0.203", "H 2.305 -0.989 1.514"], "the reactants' complex": ["N 0.179 -1.559 -0.125", "Si 1.341 -0.269 0.036", "N 2.020 -0.122 -1.558", "N 0.457 1.140 0.517", "Si 2.947 -0.657 1.711", "O -2.120 -1.199 -1.609", "O -2.315 0.219 -1.775", "O -3.487 0.899 0.521", "O -1.540 0.390 2.352", "O -0.030 1.160 -3.127", "H -0.272 -1.836 0.750", "H -4.249 0.324 0.693", "H 2.260 -0.992 -2.038", "H 2.806 0.523 -1.657", "H 0.986 1.892 0.962", "H -0.168 1.550 -0.181", "H 3.718 -1.889 1.388", "H 2.322 -0.847 3.049", "H 3.916 0.470 1.818", "H -1.255 -1.260 -1.096", "H 0.535 -2.410 -0.567", "H -2.841 0.703 1.248", "H -0.840 0.894 -2.644", "H -1.528 0.999 3.106", "H -0.779 0.673 1.774", "H -2.759 0.490 -0.919", "H 0.697 0.715 -2.628"], "saddle 1": ["N 1.192 -0.210 1.271", "Si 0.595 -1.102 -0.058", "N 1.201 -2.688 0.276", "N -1.255 -1.281 0.110", "Si 1.229 -0.701 -2.268", "O -0.270 1.123 -0.540", "O -1.513 1.115 -1.300", "O -2.139 -0.277 2.659", "O -1.359 2.138 1.651", "O 1.214 3.169 -1.343", "H 2.049 -0.527 1.718", "H 1.057 0.790 1.369", "H 1.203 -3.399 -0.452", "H 1.081 -3.118 1.193", "H -1.580 -2.231 -0.098", "H -1.566 -1.044 1.080", "H 1.769 -1.914 -2.948", "H 0.119 -0.197 -3.124", "H 2.310 0.321 -2.272", "H 0.654 2.386 -1.062", "H -1.213 1.011 -2.222", "H -1.537 -0.538 3.372", "H -1.844 0.633 2.395", "H -0.670 2.591 2.160", "H -1.747 -0.620 -0.516", "H 1.919 2.783 -1.882", "H -0.895 1.788 0.830"], "intermediate 1": ["N -2.182 0.745 -1.577", "Si -0.640 -0.416 -0.818", "N -1.035 0.262 0.756", "N -1.440 -1.784 -1.496", "Si 0.849 0.822 -2.191", "O 0.499 -2.443 0.633", "O 0.802 -1.312 -0.249", "O 0.674 2.428 1.192", "O 1.227 -1.350 3.052", "O 2.508 0.311 1.306", "H -3.093 0.468 -1.195", "H -2.068 1.739 -1.361", "H -1.998 0.541 0.942", "H -0.698 -0.274 1.556", "H -1.102 -2.720 -1.291", "H -2.415 -1.792 -1.779", "H 2.275 0.806 -1.766", "H 0.815 0.290 -3.586", "H 0.448 2.256 -2.291", "H 1.840 -1.896 3.567", "H -2.268 0.673 -2.596", "H 0.457 2.815 2.054", "H 0.759 -2.098 1.528", "H 1.979 1.141 1.323", "H 1.795 -0.683 2.589", "H -0.016 1.718 1.044", "H 2.027 -0.248 0.655"], "saddle 2": ["N -0.818 -1.811 0.415", "Si 0.006 -0.041 0.582", "N 1.537 -0.666 0.011", "N -0.386 0.057 2.248", "Si -1.550 0.937 -1.065", "O 1.562 2.376 1.024", "O 0.278 1.617 0.229", "O -0.746 -2.691 -2.369", "O 0.182 3.242 3.201", "O 1.411 -1.049 -2.748", "H -1.802 -1.797 0.702", "H -0.354 -2.506 1.012", "H 1.832 -1.591 0.325", "H 2.318 -0.019 0.121", "H -0.212 0.909 2.775", "H -0.540 -0.747 2.850", "H -2.369 2.076 -0.572", "H -0.923 1.333 -2.354", "H -2.541 -0.134 -1.415", "H 1.722 3.060 0.353", "H -0.793 -2.184 -0.555", "H 0.035 -2.131 -2.610", "H 1.480 -0.854 -1.768", "H 0.681 2.983 2.384", "H -0.712 3.442 2.888", "H -0.454 -3.604 -2.508", "H 1.156 -0.208 -3.156"], "the products' complex": ["N 0.685 -2.878 -0.459", "Si 0.244 -0.987 -0.898", "N -0.181 0.888 -1.240", "N 0.537 -0.585 0.982", "Si 0.458 3.235 1.931", "O -1.420 -1.269 -0.423", "O 0.051 -1.407 -2.568", "O 1.938 -0.675 -1.106", "O -2.670 0.661 1.183", "O -0.364 2.009 1.306", "H 1.053 -3.343 -1.293", "H -0.137 -3.411 -0.160", "H -1.081 0.980 -1.717", "H 0.522 1.321 -1.843", "H 1.521 -0.689 1.241", "H -0.006 -1.197 1.597", "H -0.347 4.068 2.884", "H 0.971 4.192 0.896", "H 1.668 2.799 2.704", "H 0.258 0.400 1.225", "H 1.396 -2.991 0.270", "H -0.242 1.462 -0.366", "H -2.322 -0.061 0.613", "H -1.873 1.245 1.300", "H -0.852 -1.476 -2.903", "H -2.013 -1.571 -1.123", "H 2.206 -0.718 -2.034"], "intermediate 2": ["N -1.033 0.343 -1.981", "Si -0.902 0.513 -0.010", "N -0.830 0.471 1.975", "N -2.580 0.871 0.068", "Si 0.716 2.228 -0.151", "O 0.600 -1.493 -0.991", "O -0.291 -1.066 0.095", "O 2.822 -1.270 0.293", "O -0.902 -3.180 -2.322", "O 2.005 0.056 2.527", "H -1.865 -0.180 -2.276", "H -1.020 1.217 -2.513", "H -1.181 1.327 2.416", "H 0.151 0.338 2.283", "H -3.151 1.064 -0.749", "H -3.059 1.118 0.929", "H 2.072 1.712 -0.484", "H 0.352 3.205 -1.217", "H 0.828 2.985 1.126", "H 2.337 -0.419 1.719", "H -0.216 -0.235 -2.237", "H -1.374 -0.306 2.365", "H 2.525 0.872 2.569", "H -0.306 -2.559 -1.792", "H -0.784 -4.049 -1.913", "H 1.961 -1.400 -0.245", "H 3.124 -2.163 0.515"], "saddle 3": ["N -1.030 -2.268 -0.438", "Si -0.366 -0.327 -0.126", "N -0.220 -0.731 1.543", "N -2.030 0.224 -0.689", "Si 1.216 -0.688 -1.847", "O 0.303 1.301 0.018", "O -0.313 2.157 1.035", "O 2.921 1.523 0.869", "O -2.404 2.708 -0.278", "O 2.680 -1.186 1.692", "H -0.307 -2.955 -0.194", "H -1.297 -2.462 -1.409", "H -0.728 -1.506 1.964", "H -0.154 0.049 2.195", "H -2.173 0.039 -1.689", "H -2.793 -0.268 -0.209", "H 0.532 -0.540 -3.164", "H 1.743 -2.079 -1.786", "H 2.367 0.248 -1.820", "H -1.851 -2.502 0.132", "H -1.149 2.506 0.524", "H 2.894 2.121 1.631", "H 1.991 1.490 0.540", "H -2.228 1.368 -0.548", "H -2.212 3.211 -1.083", "H 2.909 -0.263 1.447", "H 1.697 -1.169 1.691"]}, "run_times": ["search by a learned potential (OrbMol-v2) plus a model of solvation (27 atoms): 885 s on 32 vCPUs (AMD EPYC).", "convergence of saddles, with the descents to their ends, by B3LYP-D4 in C-PCM water, in PySCF, 12 runs (27 atoms): 316 to 1,206 s each on 8 vCPUs (AMD EPYC, Intel Xeon).", "relaxation of the lowest candidates by B3LYP-D4 in C-PCM water, in PySCF, 5 runs (27 atoms): 367 to 866 s each on 8 vCPUs (AMD EPYC, Intel Xeon).", "vibrations by B3LYP-D4 in C-PCM water, in PySCF, 8 runs (15 to 27 atoms): 116 to 964 s each on 16 vCPUs (AMD EPYC).", "def2-TZVPD single points in PySCF, in four functionals in SMD water, and in ωB97M-V also in C-PCM and a vacuum, 18 runs (3 to 27 atoms): 18 to 1,043 s each on 4 vCPUs (AMD EPYC, Intel Xeon).", "search by a learned potential (OrbMol-v2) plus a model of solvation, 4 runs (13 to 15 atoms): 30 to 167 s each on 16 vCPUs (AMD EPYC).", "relaxation of the lowest candidates by B3LYP-D4 in C-PCM water, in PySCF, 5 runs (3 to 15 atoms): 17 to 290 s each on 4 vCPUs (AMD EPYC, Intel Xeon).", "vibrations by B3LYP-D4 in C-PCM water, in PySCF, 4 runs (3 to 14 atoms): 7 to 216 s each on 4 vCPUs (AMD EPYC, Intel Xeon).", "search by a learned potential (OrbMol-v2) plus a model of solvation, 2 runs (3 to 4 atoms): 10 to 60 s each on 4 vCPUs (AMD EPYC)."]}